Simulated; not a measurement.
{"formula": "NaYbCu2F8", "space_group": "I422", "property": "relaxed structure and formation energy", "method": {"name": "r²SCAN", "program": "our DFT code", "known_error": "On oxides and halides in our tests, it missed measured formation enthalpies by 0.07 eV per atom and volumes by 1% on average. Its competing phases and elements may have used any of our builds. Put on one zero, their energies agreed within 0.13 meV per atom in nine of ten, but about one magnetic run in fifty ended in another state."}, "notes": ["A learned potential took the relaxation's first steps, and DFT finished it. No distortion of lower symmetry was looked for, except any that an order of spins or orbitals brings, so the crystal may be unstable against one.", "The values with spin–orbit coupling rest on a further run, with no atom moved and the spins started along c. All the others leave it out. In our tests on six compounds, our DFT code and VASP differed by 0.01 eV per atom on average in the coupling's effect on the formation energy.", "The hull is built from a list of measured and predicted phases of these elements, in the same method. Most of those were relaxed by a learned potential and then loosely by DFT, which in a few left the potential's cell as it was.", "In our tests the cohesive energies of 22 transition metals missed by 0.4 eV per atom on average, and a compound carries its elements' errors in proportion.", "The formation energy is relative to bcc Na, fcc Yb, fcc Cu and F₂ molecules.", "Our list of phases has no other structure of this formula, so none was compared.", "r²SCAN binds trivalent Yb too weakly, by about 0.6 eV for each Yb atom beyond its usual error, and divalent YbCl₂ by 0.4, in our tests against measurement. It also puts Yb's filled 4f levels too high, which narrows the gap of a compound of divalent Yb or closes it.", "Beside the open 4f shell of trivalent Ce, Eu or Yb, the gap in r²SCAN usually opens at the 4f levels, and was 4 to 8 times too narrow in our tests on five oxides.", "r²SCAN can choose the wrong magnetic order, or give one to a crystal that really has none."], "values": {"formation_energy_eV_per_atom": -2.821, "energy_above_hull_meV_per_atom": 0, "cohesive_energy_eV_per_atom": 4.31, "band_gap_eV": 0.93, "gap_is_direct": false, "least_direct_gap_eV": 1.13, "density_g_per_cm3": 5.48, "volume_Å3_per_atom": 12.0, "magnetic_order": "ferrimagnetic", "kind_of_order_is_decided_in_this_method": true, "net_moment_μB_per_formula_unit": 1.0, "formation_energy_with_spin_orbit_eV_per_atom": -2.831, "band_gap_with_spin_orbit_eV": 0.86, "dimensions_of_bonding": 3, "is_polar": false, "nearest_neighbours_Å": {"Cu–F": 1.89, "Yb–F": 2.24, "Na–F": 2.38}, "neighbours": {"Na": "8 F at 2.38 Å", "Yb": "8 F at 2.24 Å", "Cu": "8 F (4 at 1.89 and 4 at 2.74 Å) [CuF₄ square]", "F": "2 Cu at 1.89 and 2.74 Å, 1 Yb at 2.24 Å and 1 Na at 2.38 Å"}, "shortest_distances_of_other_pairs_Å": {"Na–Cu": 3.68, "Yb–Cu": 3.68, "Na–Yb": 3.76, "Cu–Cu": 3.76}, "lowest_mixture_of_other_formulas": [{"formula": "CuF2", "space_group": "P2_1/c", "share_of_atoms": 0.5, "formation_energy_eV_per_atom": -1.833, "structure_is_from": "the Materials Project"}, {"formula": "NaYbF4", "space_group": "I4_1/amd", "share_of_atoms": 0.5, "formation_energy_eV_per_atom": -3.779, "structure_is_from": "the Materials Project"}], "energy_above_that_mixture_meV_per_atom": -15}, "structure": {"cell": {"a": 5.322, "c": 10.172}, "sites": [["Na", "2a", 0, 0, 0], ["Yb", "2b", 0, 0, 0.5], ["Cu", "4d", 0, 0.5, 0.25], ["F", "16k", 0.1703, 0.3077, 0.6211]], "relaxed_in": "r²SCAN", "before_relaxation": {"source": "a calculated one from the Alexandria database", "space_group": "I422", "cell": {"a": 5.467, "c": 10.299}, "sites": [["Na", "2a", 0, 0, 0], ["Yb", "2b", 0, 0, 0.5], ["Cu", "4d", 0, 0.5, 0.25], ["F", "16k", 0.1668, 0.3155, 0.6225]]}}, "notes_on_the_results": {"notes": ["Through its 8 F, Na shares edges with 4 Yb and 8 Cu. Through its 8 F, Yb shares edges with 4 Na and 8 Cu. Through its 8 F, Cu shares edges with 4 Na, 4 Yb and 4 Cu.", "The relaxed crystal is itself among the listed phases, one built by analogy with a form of NaErCu₂F₈.", "The band gap runs from the top of the valence bands at the zone-boundary point k = (0, 0, 1) in the minority spin to the bottom of the conduction bands at the zone-boundary point k = (0, 0, 1) in the other. The least direct gap within one spin lies at the zone-boundary point k = (0.5, 0.5, 0). Here k is in the reciprocal axes of the conventional cell."]}, "run_times": {"relaxation_and_ground_state": ["The learned potential PET-MAD, first guess at the structure, which DFT may not use (12 atoms): 13 s on 4 vCPUs (AMD EPYC).", "Our DFT code, r²SCAN single point, 9 runs (12 atoms): from 6 s (75 k-points, light settings) to 28 s (256 k-points, spin-polarised) on 4 vCPUs, summing to 2.0 min.", "Our DFT code, r²SCAN single point, 8 runs (24 atoms, spin-polarised): from 7 s to 18 s (both of those: 64 k-points, light settings) on 16 vCPUs, summing to 99 s.", "Our DFT code, r²SCAN relaxation (12 atoms, 147 k-points, spin-polarised, 6 steps): 22 s on 16 vCPUs (Intel Xeon).", "Our DFT code, r²SCAN single point with band energies (12 atoms, 256 k-points, bands at 90 k-points, spin-polarised): 24 s on 16 vCPUs (AMD EPYC).", "Our DFT code, r²SCAN single point with band energies, 2 runs (12 atoms, spin-polarised): 10 s (75 k-points, bands at 13 k-points) and 17 s (256 k-points, bands at 7 k-points) on 4 vCPUs (AMD EPYC).", "Our DFT code, r²SCAN+SOC single point with band energies (12 atoms, 75 k-points, bands at 13 k-points): 15 s on 16 vCPUs (Intel Xeon).", "Together these used 53 vCPU-minutes."]}}